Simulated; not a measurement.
{"formula": "KLiCu2Se2", "space_group": "P-3m1", "property": "spin–orbit splittings at the band edges", "method": {"name": "r²SCAN with spin–orbit coupling", "program": "dft", "known_error": "In our tests on 11 semiconductors with no atom heavier than tellurium, r²SCAN's split-off energies were typically 5% under the measured ones (in Carrier and Wei, arXiv:cond-mat/0403409), while its gaps are usually too narrow, and its spin splittings have had only one test against measurement (Sakano et al., arXiv:1205.3005)."}, "notes": ["The bands, and so the gap, were made self-consistent with spin–orbit coupling, with no atom moved.", "The crystal has an inversion, which with time reversal keeps every level twofold, so no band's spins are split.", "The remaining notes are on the crystal's structure and ground state.", "r²SCAN puts Cu's and Ag's filled d levels too high, so such a compound's gap is typically 0.6 to 1.1 eV too narrow, and can close."], "values": {"r²SCAN_gap_without_the_coupling_eV": 0.8, "r²SCAN_gap_with_the_coupling_eV": 0.78, "valence_top_at": "Γ", "conduction_bottom_at": "Γ", "valence_spin_splitting_meV": 0, "valence_spin_splitting_coefficient_α_eV_Å": 0, "conduction_spin_splitting_meV": 0, "conduction_spin_splitting_coefficient_α_eV_Å": 0}, "structure": {"cell": {"a": 4.124, "c": 8.067}, "sites": [["K", "1a", 0, 0, 0], ["Li", "1b", 0, 0, 0.5], ["Cu", "2d", "1/3", "2/3", 0.327], ["Se", "2d", "1/3", "2/3", 0.7093]], "relaxed_in": "r²SCAN", "starting_structure": "a calculated one from the Alexandria database"}, "ground_state": {"method": "r²SCAN", "program": "dft", "energy_above_hull_meV_per_atom": 73, "magnetic_order": "none"}, "notes_on_the_results": {"notes": ["Without the coupling, neither edge is a threefold level that lies clear of the other bands, so no split-off energy is given."]}, "run_times": {"this_property": ["r²SCAN+SOC single point with band energies (6 atoms, 196 k-points, with a search for the band edges over many further k-points): 6 s on 16 vCPUs (Intel Xeon)."]}}